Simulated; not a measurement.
{"material": "amorphous SiO₂/largely crystalline HfO₂ with an oxide layer of 50% Ga and 50% Sc", "family": "dipole layers between amorphous silica and largely crystalline hafnia", "design": {"dopant": "Ga", "codopant": "Sc", "share": 50}, "added_cations_1e14_per_cm2": {"Ga": 3.63, "Sc": 3.63}, "method": "Learned potentials made this structure. NEP89 quenched the two films, and PET-MAD relaxed them, and then, with every mass set to 25 u, melted the middle of the stack at 5000 K, held it at 3200 K for 4.5 ps, cooled it to 1400 K in 9 ps and then to 100 K, and relaxed it. r²SCAN at 500 eV (PAW, Γ point, dipole correction) then relaxed it for up to 12 steps, towards 0.12 eV/Å. Atoms tagged 0 stayed where the potentials put them, and those tagged 2 moved as one body. The undoped stacks' and crystalline oxides' values were calculated beforehand in the DFT code, with the same PAW files. A threshold shift is the vacuum step of a blank, which is the same stack with a layer of HfO₂, less this stack's.", "check_against_measurements": "This method missed its check: for six elements, differences between mean shifts were 0.32 V off, where 0.25 was allowed and predicting no change gives 0.44. That supports a large change's direction, and not its size. The other quantities are unchecked. No measured shift was compared for Ga. Measured with Sc alone, in other stacks: −0.05 V for a whole film of its oxide, with fixed charge taken out (Adachi et al., ECS Transactions 11(4), 157, 2007).", "limits": "There is no silicon channel, gate metal or fixed charge, and the layer was put at the interface by hand. The potentials have no explicit long-range electrostatics. PET-MAD's energies favour large dipoles more than r²SCAN's do, so it probably exaggerates differences between layers. The slab's free faces can set its gap. The melt's height is fixed by an assumed volume for each oxide, which the added thickness mostly repeats.", "note": "This is one small glass. Its step scatters from glass to glass by 0.6 to 1.2 V, depending on the layer, so only the mean of many is a prediction. A state's shares are as the DFT code divides it among the atoms, and another division would give other shares.", "zero_of_the_shifts": "The blank only adds HfO₂ to HfO₂, which should shift nothing, yet its vacuum step lies 0.26 ± 0.05 V from that of the stack with no layer, for an unknown cause. So the zero of these shifts is unsure by about that much, and those from the blank were mostly more negative than the measured ones. This layer's mean shift is negative from the blank and positive from the stack with no layer, so the calculation doesn't show which way it moves a threshold.", "threshold_shift_of_all_cells_V": {"mean": -0.052, "standard_error": 0.061, "cells": 126, "mean_from_the_stack_with_no_layer": 0.207}, "r2SCAN": {"vacuum_step_hafnia_less_silica_eV": -1.53, "slab_gap_eV": 4.316, "highest_filled_state_shares": {"O": 0.94, "Si": 0.0, "Hf": 0.05, "Ga": 0.0, "Sc": 0.0}, "lowest_empty_state_shares": {"O": 0.47, "Si": 0.01, "Hf": 0.39, "Ga": 0.07, "Sc": 0.06}, "threshold_shift_V": 0.116, "largest_force_left_eV_per_angstrom": 0.141, "dopants": {"Ga": {"effective_coordination_number": 4.1, "oxygen_bond_angstrom": 1.869, "share_of_its_oxygens_on_Si": 0.19, "share_of_its_oxygens_on_Hf": 0.75}, "Sc": {"effective_coordination_number": 4.91, "oxygen_bond_angstrom": 2.073, "share_of_its_oxygens_on_Si": 0.42, "share_of_its_oxygens_on_Hf": 0.74}}, "Si_O_Si_bridges": 42, "oxygens_on_one_Si": 12, "O_O_bonds": 0}, "structure_from_the_learned_potentials": {"cell_angstrom": [10.5, 10.5, 29.0], "elements": "O O O O O Si Si O Si Si Si O Si Si O O O Si O Si Si O O Si Si Si O O O O O Si O O O O O O O O Si O O O Si O O O O O O O O Si O O O Si Si O Si Si Si O Si O Si O O O O O Hf O O O Hf O Hf O O O O O O O Hf O O O Hf Hf O O O O Hf O O O O O O Hf Hf O Hf O Hf O O Hf O O Hf Hf O O Hf O Hf O Hf O Hf O Hf O O Hf O Hf O O Hf O O O O O O O Hf Hf O Ga Ga O O O O Sc O O O Sc Ga Sc O O Sc O O Ga", "tags": "10101100000011110010110100110001001100111010000101011100101101001011011021122222121211221221222121211111111222211122211221121112221212122121121111111111111111111111", "positions_angstrom": [[9.818, 7.402, 10.64], [6.463, 9.793, 5.437], [8.465, 5.966, 12.426], [7.145, 3.904, 5.818], [3.154, 6.476, 12.762], [9.39, 0.761, 9.227], [5.062, 9.721, 6.275], [4.737, 3.018, 6.361], [2.286, 0.317, 6.355], [1.471, 7.931, 7.624], [6.609, 5.971, 8.71], [3.157, 4.156, 8.091], [3.518, 6.276, 11.174], [9.727, 5.959, 11.344], [1.311, 8.188, 9.2], [1.212, 5.23, 15.154], [5.326, 6.929, 8.336], [5.747, 4.28, 6.553], [5.712, 9.312, 15.274], [3.699, 2.698, 7.551], [0.358, 8.65, 10.411], [4.55, 5.011, 10.986], [3.79, 0.089, 5.719], [5.071, 3.748, 11.889], [8.681, 3.822, 6.386], [6.807, 9.943, 8.704], [10.031, 9.998, 10.014], [3.739, 0.09, 10.457], [4.597, 8.189, 6.165], [6.177, 4.528, 8.104], [0.676, 4.201, 8.73], [3.834, 1.717, 10.201], [8.748, 3.639, 8.006], [8.982, 10.395, 5.498], [0.402, 5.593, 12.378], [6.883, 6.101, 10.305], [1.889, 9.407, 7.066], [8.011, 6.479, 7.989], [9.78, 2.179, 9.92], [7.756, 0.656, 9.231], [2.175, 4.197, 9.394], [4.516, 2.015, 8.77], [4.858, 2.262, 11.327], [9.978, 0.842, 7.714], [9.97, 1.032, 6.098], [5.452, 10.163, 7.814], [8.366, 7.775, 5.675], [2.52, 2.768, 10.217], [2.732, 6.909, 7.371], [1.263, 8.832, 11.73], [0.962, 0.732, 5.491], [8.274, 9.235, 15.429], [3.162, 9.211, 14.595], [4.653, 9.864, 14.144], [9.45, 2.54, 5.739], [2.49, 1.681, 7.228], [4.001, 7.793, 10.701], [7.912, 9.303, 6.016], [4.681, 9.288, 10.931], [6.105, 9.34, 10.092], [9.066, 6.73, 6.73], [6.929, 5.683, 11.891], [4.341, 6.862, 7.026], [4.889, 5.607, 6.121], [2.263, 4.426, 16.096], [9.337, 5.275, 6.048], [9.748, 3.663, 9.264], [4.863, 9.482, 12.568], [0.046, 7.358, 7.06], [2.321, 5.604, 10.234], [9.316, 4.756, 10.356], [7.828, 9.237, 7.65], [9.557, 9.441, 22.023], [5.739, 6.6, 15.835], [6.455, 4.52, 18.036], [0.17, 0.691, 21.744], [6.888, 7.691, 23.114], [5.737, 2.441, 23.553], [4.298, 2.439, 22.034], [2.929, 9.433, 23.496], [9.299, 9.561, 19.798], [0.485, 5.942, 23.559], [3.507, 5.511, 16.068], [5.738, 5.944, 23.553], [6.654, 9.423, 19.82], [0.688, 9.133, 16.193], [6.889, 4.192, 23.119], [2.928, 5.936, 23.507], [3.757, 9.436, 19.964], [0.17, 4.19, 21.747], [9.554, 2.442, 22.026], [2.674, 7.627, 19.496], [2.892, 0.69, 21.548], [5.417, 4.189, 21.737], [2.928, 2.432, 23.512], [3.997, 4.123, 18.107], [9.556, 5.942, 22.022], [4.173, 6.159, 19.725], [0.485, 2.439, 23.563], [10.255, 0.417, 14.005], [6.724, 2.452, 19.654], [3.204, 0.421, 17.441], [1.431, 9.35, 18.668], [2.498, 4.202, 19.406], [7.482, 7.513, 16.203], [8.924, 3.772, 17.579], [10.034, 9.727, 17.799], [5.419, 7.688, 21.728], [4.3, 5.937, 22.033], [2.895, 7.677, 21.548], [8.176, 2.445, 23.491], [7.916, 7.853, 19.441], [1.459, 4.129, 17.511], [1.566, 5.966, 19.556], [1.637, 7.687, 23.133], [1.635, 4.186, 23.139], [8.145, 4.191, 21.534], [3.482, 7.718, 17.61], [10.051, 5.493, 14.232], [8.145, 0.695, 21.534], [6.886, 0.692, 23.117], [8.724, 5.954, 19.834], [2.842, 0.669, 19.391], [8.176, 9.442, 23.484], [4.904, 5.966, 17.638], [9.538, 3.579, 14.734], [7.558, 0.6, 19.593], [2.892, 4.179, 21.555], [0.486, 9.439, 23.56], [4.302, 9.438, 22.025], [8.073, 0.146, 17.698], [1.637, 0.687, 23.135], [9.312, 2.454, 19.818], [0.173, 7.692, 21.739], [8.025, 4.094, 19.348], [5.737, 9.441, 23.547], [8.177, 5.945, 23.486], [1.547, 2.333, 19.422], [8.147, 7.689, 21.532], [4.877, 0.966, 14.451], [6.561, 7.259, 18.065], [5.415, 0.691, 21.732], [6.787, 0.412, 16.113], [2.63, 9.27, 16.662], [5.971, 6.423, 12.931], [4.443, 2.716, 14.811], [9.973, 9.284, 14.686], [5.795, 3.917, 15.277], [10.366, 1.154, 16.875], [6.662, 4.061, 12.013], [8.415, 5.919, 15.483], [4.802, 5.634, 14.343], [7.844, 1.826, 15.321], [0.006, 7.637, 14.081], [4.086, 2.242, 19.84], [1.842, 7.897, 13.273], [9.718, 1.74, 15.085], [0.041, 2.699, 18.09], [2.8, 3.006, 15.531], [5.714, 1.572, 17.228], [7.708, 3.894, 15.925], [4.256, 3.839, 13.279], [8.993, 7.989, 17.684], [5.329, 2.858, 18.469]]}, "structure_after_r2SCAN": {"cell_angstrom": [10.5, 10.5, 29.0], "elements": "O O O O O Si Si O Si Si Si O Si Si O O O Si O Si Si O O Si Si Si O O O O O Si O O O O O O O O Si O O O Si O O O O O O O O Si O O O Si Si O Si Si Si O Si O Si O O O O O Hf O O O Hf O Hf O O O O O O O Hf O O O Hf Hf O O O O Hf O O O O O O Hf Hf O Hf O Hf O O Hf O O Hf Hf O O Hf O Hf O Hf O Hf O Hf O O Hf O Hf O O Hf O O O O O O O Hf Hf O Ga Ga O O O O Sc O O O Sc Ga Sc O O Sc O O Ga", "tags": "10101100000011110010110100110001001100111010000101011100101101001011011021122222121211221221222121211111111222211122211221121112221212122121121111111111111111111111", "positions_angstrom": [[9.648, 7.48, 10.447], [6.463, 9.793, 5.437], [8.356, 6.042, 12.338], [7.145, 3.904, 5.818], [3.078, 6.52, 12.668], [9.381, 0.79, 9.223], [5.062, 9.721, 6.275], [4.737, 3.018, 6.361], [2.286, 0.317, 6.355], [1.471, 7.931, 7.624], [6.609, 5.971, 8.71], [3.157, 4.156, 8.091], [3.482, 6.334, 11.096], [9.617, 6.087, 11.236], [1.299, 8.198, 9.196], [0.899, 5.808, 14.88], [5.326, 6.929, 8.336], [5.747, 4.28, 6.553], [5.593, 9.529, 15.132], [3.699, 2.698, 7.551], [0.299, 8.662, 10.368], [4.544, 5.079, 10.895], [3.79, 0.089, 5.719], [4.979, 3.796, 11.841], [8.681, 3.822, 6.386], [6.807, 9.943, 8.704], [10.046, 10.053, 10.014], [3.688, 0.115, 10.412], [4.597, 8.189, 6.165], [6.177, 4.528, 8.104], [0.676, 4.201, 8.73], [3.816, 1.734, 10.191], [8.748, 3.639, 8.006], [8.982, 10.395, 5.498], [0.283, 5.977, 12.347], [6.888, 6.112, 10.282], [1.889, 9.407, 7.066], [8.011, 6.479, 7.989], [9.765, 2.203, 9.925], [7.75, 0.665, 9.221], [2.17, 4.207, 9.38], [4.516, 2.015, 8.77], [4.859, 2.294, 11.29], [9.978, 0.842, 7.714], [9.97, 1.032, 6.098], [5.452, 10.163, 7.814], [8.366, 7.775, 5.675], [2.512, 2.79, 10.212], [2.732, 6.909, 7.371], [1.131, 8.709, 11.738], [0.962, 0.732, 5.491], [8.079, 9.764, 15.376], [2.983, 9.416, 14.542], [4.432, 10.024, 14.057], [9.45, 2.54, 5.739], [2.49, 1.681, 7.228], [3.979, 7.839, 10.64], [7.912, 9.303, 6.016], [4.636, 9.331, 10.899], [6.086, 9.369, 10.097], [9.066, 6.73, 6.73], [6.796, 5.747, 11.861], [4.341, 6.862, 7.026], [4.889, 5.607, 6.121], [1.864, 4.858, 15.824], [9.337, 5.275, 6.048], [9.747, 3.677, 9.264], [4.782, 9.591, 12.526], [0.046, 7.358, 7.06], [2.283, 5.629, 10.195], [9.335, 4.768, 10.373], [7.828, 9.237, 7.65], [9.057, 9.878, 21.783], [5.36, 6.911, 15.617], [6.043, 4.959, 17.816], [-0.33, 1.128, 21.504], [6.388, 8.128, 22.874], [5.237, 2.878, 23.313], [3.797, 2.876, 21.794], [2.429, 9.87, 23.256], [8.822, 9.986, 19.533], [-0.015, 6.379, 23.319], [3.14, 5.895, 15.825], [5.237, 6.382, 23.313], [6.18, 9.862, 19.558], [0.317, 9.552, 15.908], [6.389, 4.629, 22.879], [2.428, 6.373, 23.267], [3.258, 9.871, 19.729], [-0.33, 4.626, 21.507], [9.054, 2.878, 21.786], [2.158, 8.075, 19.259], [2.392, 1.127, 21.308], [4.917, 4.626, 21.498], [2.428, 2.869, 23.272], [3.572, 4.547, 17.884], [9.056, 6.378, 21.782], [3.64, 6.535, 19.525], [-0.015, 2.876, 23.323], [9.881, 0.851, 13.717], [6.27, 2.89, 19.424], [2.775, 0.838, 17.215], [0.95, 9.724, 18.402], [2.046, 4.7, 19.157], [7.018, 7.997, 15.98], [8.511, 4.207, 17.39], [9.54, 10.101, 17.456], [4.918, 8.124, 21.488], [3.8, 6.374, 21.793], [2.395, 8.114, 21.308], [7.676, 2.882, 23.251], [7.456, 8.291, 19.204], [1.032, 4.581, 17.22], [1.05, 6.412, 19.29], [1.137, 8.124, 22.893], [1.135, 4.623, 22.899], [7.645, 4.628, 21.294], [3.048, 8.104, 17.407], [9.554, 5.88, 14.165], [7.645, 1.132, 21.294], [6.386, 1.129, 22.877], [8.255, 6.391, 19.616], [2.366, 1.115, 19.149], [7.676, 9.879, 23.244], [4.466, 6.403, 17.408], [9.246, 3.98, 14.663], [7.096, 1.03, 19.362], [2.392, 4.616, 21.315], [-0.014, 9.876, 23.32], [3.802, 9.875, 21.785], [7.655, 0.628, 17.487], [1.137, 1.124, 22.895], [8.863, 2.889, 19.594], [-0.327, 8.129, 21.499], [7.584, 4.522, 19.134], [5.237, 9.878, 23.307], [7.677, 6.382, 23.246], [1.11, 2.805, 19.176], [7.647, 8.126, 21.292], [4.596, 1.151, 14.388], [6.085, 7.73, 17.818], [4.915, 1.128, 21.492], [6.439, 0.854, 15.876], [2.217, 9.667, 16.454], [5.86, 6.564, 12.841], [4.051, 2.928, 14.737], [9.665, 9.698, 14.372], [5.361, 4.187, 15.188], [9.95, 1.569, 16.626], [6.557, 4.137, 12.077], [7.952, 6.317, 15.334], [4.514, 5.83, 14.17], [7.467, 2.274, 15.084], [-0.525, 7.96, 13.926], [3.647, 2.633, 19.597], [1.402, 7.541, 13.233], [9.338, 2.126, 14.85], [-0.383, 3.121, 17.843], [2.363, 3.422, 15.252], [5.311, 2.016, 16.967], [7.26, 4.307, 15.812], [4.024, 3.922, 13.12], [8.528, 8.356, 17.456], [4.884, 3.277, 18.235]]}, "run_times": ["melt and quench of 2 cells with the learned potential PET-MAD, 64 runs (164 atoms): 2,582 to 6,351 s each on 4 vCPUs (AMD EPYC, Intel Xeon).", "r²SCAN relaxation, 127 runs (164 atoms): 113 to 1,102 s each on 16 vCPUs (AMD EPYC, Intel Xeon).", "HSE06 single point, 4 runs (164 atoms): 692 to 893 s each on 16 vCPUs (AMD EPYC, Intel Xeon)."]}